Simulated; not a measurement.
{"formula": "Ba4GaSi3", "space_group": "Pmm2", "property": "plasma frequency and Fermi velocity", "method": {"name": "r²SCAN", "program": "The DFT code and BoltzTraP2 26.3.1", "known_error": "In our tests on 28 metals, its plasma frequencies missed the measured ones by 13% in the median and were mostly too high, most of all in the magnets Fe and FeSn, at 1.7 and 2.6 times the measured."}, "notes": ["BoltzTraP2 interpolated the bands from 378 irreducible k-points. The sums over the Fermi surface are at 300 K, without spin–orbit coupling. The plasma frequency is Drude's, unscreened. All electrons are taken to have one mean free path λ, which isn't calculated. Correlations that make electrons heavier are left out.", "These are the figures of the magnetic order that is given, and can change much with that order."], "caution": "The crystal's structure or ground state is in some doubt; see the notes after the results.", "structure": {"cell": {"a": 4.218, "b": 5.03, "c": 12.323}, "sites": [["Ba", "1a", 0, 0, 0], ["Ba", "1b", 0, 0.5, 0.4888], ["Ba", "1c", 0.5, 0, 0.2715], ["Ba", "1d", 0.5, 0.5, 0.7741], ["Ga", "1a", 0, 0, 0.6896], ["Si", "1b", 0, 0.5, 0.1909], ["Si", "1c", 0.5, 0, 0.5721], ["Si", "1d", 0.5, 0.5, 0.0794]], "relaxed_in": "r²SCAN", "starting_structure": "a calculated one from the Alexandria database"}, "values": {"plasma_frequency_eV": 1.91, "rms_fermi_velocity_1e5_m_per_s": 3.55, "resistivity_times_mean_free_path_1e-16_ohm_m2": 54.5, "lowest_plasma_frequency_eV": 0.59, "highest_plasma_frequency_eV": 2.75, "resistivity_times_mean_free_path_along_best_axis_1e-16_ohm_m2": 29.6, "resistivity_times_mean_free_path_along_worst_axis_1e-16_ohm_m2": 264, "spin_polarisation_of_current_percent": -1}, "ground_state": {"method": "r²SCAN", "program": "dft", "energy_above_hull_meV_per_atom": 14, "magnetic_order": "ferromagnetic", "kind_of_order_is_decided_in_this_method": false}, "notes_on_the_results": {"notes": ["The plasma frequency is 2.75 eV along a, 1.75 along b and 0.59 along c, with a root mean square of 1.91.", "The resistivity times λ is 29.6 × 10⁻¹⁶ Ω m² along a, 57.2 along b and 264 along c, with a harmonic mean of 54.5.", "The mean plasma frequency is 1.34 eV for the majority spin and 1.36 eV for the minority spin, which add in squares. In these sums the two spins have 0.13 and 0.24 states per eV and atom, with root-mean-square velocities of 4.20 and 3.13 × 10⁵ m/s. With one relaxation time, the current's spin polarisation is 1%, in favour of the minority spin.", "The remaining notes are on the crystal's structure and ground state.", "The magnetic order is undecided, since the lowest states are too close to rank with confidence. DFT often gives a metal weak moments that the real one lacks, so this one's may not be real."]}, "run_times": {"this_property": ["r²SCAN single point with band energies, 5 runs (8 atoms, 336 k-points, spin-polarised): from 21 s (bands at 64 k-points) to 46 s (bands at 320 k-points) on 16 vCPUs (AMD EPYC), summing to 2.8 min.", "BoltzTraP2, band interpolation and Boltzmann transport, 3 runs (8 atoms, 10 bands): from 5 s (64 irreducible k-points) to 5 s (378 irreducible k-points) on 4 vCPUs, summing to 15 s.", "Together these used 46 vCPU-minutes."]}}